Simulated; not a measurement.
{"formula": "InNp2F8", "space_group": "C2/m", "property": "Mössbauer parameters", "of": {"nucleus": "237Np"}, "method": {"name": "r²SCAN", "program": "dft", "known_error": "In our tests its isomer shifts missed 6 measured ones by 6 mm/s on average, of a range of 92."}, "notes": ["The parameters are for atoms at rest. They are calculated with harder PAW data than usual. Velocities are for the γ ray of 59.54 keV. They are calculated without the U, on the structure and in the magnetic order that r²SCAN+U gave. The coupling is eQVzz, for the ground level's tabulated quadrupole moment Q of +3886 mb (Stone, IAEA, INDC(NDS)-0833, 2021).", "The isomer shift is against NpAl₂, from the density at the nucleus by a straight line that is fitted to the measured shifts of 6 sites. So few sites, of which only one is in a metal, make the known error itself unsure. The one of Np(VI) was missed by 16 mm/s when it was left out of the fit. We haven't compared this nucleus's calculated couplings with measured ones.", "Spin–orbit coupling is left out, which can move the gradients at and beside In and Np. In our tests it moved some heavy elements' by next to nothing, and Bi's in Bi₂Se₃ by over half.", "The gradients are those of the magnetic state, whose order, uneven filling of the orbitals or slight distortion can give a site a gradient or an asymmetry that the structure's symmetry forbids.", "A range runs over a site's atoms, which the magnetic state makes differ.", "The remaining notes are on the crystal's structure and ground state.", "The ground state's moments on neptunium are the spins alone, without the orbital moments that spin–orbit coupling brings. The real moments on neptunium, and their order, may be quite different, or they may vanish.", "r²SCAN+U can choose the wrong magnetic order, or give one to a crystal that really has none."], "caution": "The crystal's structure or ground state is in some doubt; see the notes after the results.", "structure": {"cell": {"a": 7.228, "b": 11.017, "c": 4.463, "beta": 99.73}, "sites": [["In", "2a", 0, 0, 0], ["Np", "4h", 0, 0.3224, 0.5], ["F", "4g", 0, 0.2663, 0], ["F", "4i", 0.3963, 0, 0.2362], ["F", "8j", 0.191, 0.1474, 0.5753]], "relaxed_in": "r²SCAN+U (U = 1 eV on Np)", "starting_structure": "a calculated one from the Alexandria database"}, "values": {"sites": {"Np": {"isomer_shift_mm_per_s": {"from": 12, "to": 18}, "quadrupole_coupling_mm_per_s": null}}}, "ground_state": {"method": "r²SCAN+U", "program": "dft", "energy_above_hull_meV_per_atom": 117, "magnetic_order": "antiferromagnetic"}, "notes_on_the_results": {"notes": ["At Np the calculation gives a quadrupole coupling eQVzz of +40.36 mm/s, from Vzz = +20.6 and η = 0.03 to 0.30, with Vzz in 10²¹ V/m².", "No quadrupole coupling is given as a value, since the f shell may be partly filled, and this calculation can't be relied on for which of its orbitals are filled.", "No hyperfine field is given, since at Np it usually comes mostly from the 5f electrons' orbital moment, which needs spin–orbit coupling.", "The remaining notes are on the crystal's structure and ground state.", "An order of the f orbitals strains the crystal by up to 0.3% and shifts atoms by up to 0.07 Å, which is averaged out in the structure that is given.", "The electrons with a U may settle in several states, and this is the lowest that a search found in this cell.", "The ground state's band edges weren't searched for again with spin–orbit coupling, so its gap with that may be too wide."]}, "run_times": {"this_property": ["r²SCAN single point, 2 runs (44 atoms, spin-polarised): 2.5 min (18 k-points) and 2.0 h (144 k-points) on 16 vCPUs.", "r²SCAN single point with electric field gradients, with its SCF unconverged, 2 runs (44 atoms, spin-polarised, 800 eV cutoff): 19 min (90 k-points) and 64 min (160 k-points) on 32 vCPUs.", "r²SCAN single point with electric field gradients, 2 runs (44 atoms, spin-polarised, 800 eV cutoff): 18 min (90 k-points) and 58 min (160 k-points) on 32 vCPUs.", "Together these used 118 vCPU-hours."]}}